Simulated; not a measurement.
{"molecule": "(CF3)2C=CH2", "what": "The cross section and rate for the ionisation of hexafluoroisobutene by electrons, with its polarisability, in the gas", "formula": "C4H2F6", "smiles": "C=C(C(F)(F)F)C(F)(F)F", "about": "Each species is calculated as one molecule in vacuum, in its lowest form found. Molecules are chosen to fill series, and some have never been made.", "series": ["The ions of unsaturated hydrofluorocarbons with four or five carbons, in the gas"], "method": {"structure": "The lowest form found of the neutral, a singlet, from starts that the learned potential OrbMol-v2 proposed. It was relaxed in ωB97X-D3(BJ), in PySCF.", "cross_section": "The binary-encounter-Bethe (BEB) model of Kim and Rudd (Phys. Rev. A 50, 3954), a formula with no fitted constant, on the binding and kinetic energies of Hartree–Fock orbitals from PySCF 2.15.1. Those are in def2-TZVP. The level with the largest share (99%) of the orbital that ωB97X-D3(BJ)'s ion lacks is moved to ωB97M-V's vertical ionisation energy, as is any that lies above that, and the others keep Hartree–Fock's energies, which are often too deep. The rates depend strongly on those levels, so they're rougher than the peak. It's the total over all the ions that a collision gives, but leaves out excitation followed by autoionisation. Orbitals of like energies are listed together.", "on_G₀W₀'s_levels": "The same sum, on ωB97X-D3(BJ)'s orbitals in that basis, with their binding energies from PySCF's G₀W₀ (density-fitted, by analytic continuation), and with no level moved. Each estimates a band of the photoelectron spectrum, without spin–orbit coupling, though beyond about 20 eV a real band often breaks up into satellites. Levels that DFT puts deeper than 40 eV only keep DFT's energies, and are marked so. A level's make-up is Löwdin's, in the free atoms' orbitals.", "dipole_and_polarisability": "ωB97M-V without its VV10 term, in PySCF, with all electrons in x2c-TZVPPall and diffuse functions. The polarisability is the electronic part alone, from the dipole in small static fields."}, "checks_against_measurements": ["On 13 measured peak cross sections of main-group molecules (etchants, CO2 and halides of Si, Ga, Ge and Sn), BEB on Hartree–Fock's levels is off by a mean of 1.54 Å² (20.6%), and it misses the limits that were set beforehand (20% in values, 50% in their differences, and 85% of those with the right sign). Its mean signed error is -9.8%, and its largest is 3.71 Å². Its differences between related molecules are 38% off, and 10 of the 11 that are clearly not zero have the right sign. On those 13, BEB on G₀W₀'s levels is off by 22.7%, and misses the limits too. On 7 more (alcohols, oxides of nitrogen and C2H2), which are too few to judge, the two are off by 12.5% and 20.6%, or 16.1% and 19.5% with a rough value for SiMe4.", "The rates, and the cross sections away from the peak, aren't checked.", "On 240 measured photoelectron bands up to 20 eV, of 50 small closed-shell molecules with no metal (matched in order), G₀W₀ is off by a mean of 0.24 eV (1.6%) and at most 1.0 eV, which passes the limit of 3% that was set beforehand. On 58 measured first bands of closed shells, many with heavy atoms, G₀W₀ is off by a mean of 0.15 eV (1.3%) and at most 0.5 eV, which passes the limit of 3% that was set beforehand. Radicals' aren't checked.", "On 16 measured polarisabilities (of hydrides, halides, three metallocenes and OsO4), ωB97M-V is off by a mean of 0.31 Å³ (3.6%), which passes the limit of 6% that was set beforehand, as do its trends. Its mean signed error is -2.2%, and its largest is 0.93 Å³. Its differences between related molecules are 11% off, and 23 of the 23 that are clearly not zero have the right sign."], "vertical_ionisation_energy_eV": {"ωB97M-V": 11.84, "PBE0-D3(BJ)": 11.75, "r²SCAN-D4": 11.56, "B2GP-PLYP-D3(BJ)": 11.94, "CCSD(T)": 12.12}, "Hartree–Fock_orbitals_[binding_eV,kinetic_eV,electrons]": [[12.3, 33.3, 2, "moved to the ionisation energy"], [15.3, 59.5, 2], [16.9, 63.6, 2], [17.5, 59.0, 2], [18.1, 94.0, 6], [18.5, 87.6, 6], [19.7, 83.8, 8], [20.1, 59.4, 2], [22.7, 74.3, 8], [23.2, 62.5, 2], [24.3, 62.0, 2], [27.1, 69.0, 4], [31.6, 47.8, 2], [44.8, 105.1, 8], [47.4, 91.0, 4], [307.5, 435.8, 4], [313.8, 436.5, 4], [717.0, 1013.3, 12]], "BEB_cross_section_Å²": {"12 eV": 0.0133, "15 eV": 0.276, "20 eV": 1.12, "30 eV": 4.44, "50 eV": 8.66, "70 eV": 10.5, "100 eV": 11.5, "200 eV": 10.6, "500 eV": 7.08, "1000 eV": 4.52}, "its_peak": {"eV": 116, "Å²": 11.6}, "BEB_rate_coefficient_for_Maxwellian_electrons_m³_per_s": {"kT = 2 eV": {"value": 4.2e-17, "with_the_methods'_highest_and_lowest_ionisation_energies": [3.6e-17, 4.8e-17]}, "kT = 3 eV": {"value": 5.1e-16, "with_the_methods'_highest_and_lowest_ionisation_energies": [4.7e-16, 5.6e-16]}, "kT = 5 eV": {"value": 5.3e-15, "with_the_methods'_highest_and_lowest_ionisation_energies": [5.1e-15, 5.5e-15]}, "kT = 10 eV": {"value": 4.3e-14, "with_the_methods'_highest_and_lowest_ionisation_energies": [4.3e-14, 4.4e-14]}}, "on_G₀W₀'s_levels": {"G₀W₀_levels_[binding_eV,kinetic_eV,electrons,make-up]": [[12.1, 38.9, 2, "86% C 2p"], [13.9, 68.4, 2, "47% F 2p, 37% C 2p"], [15.2, 77.5, 2, "67% F 2p, 26% C 2p"], [15.6, 92.1, 6, "93% F 2p"], [15.9, 94.3, 2, "99% F 2p"], [16.3, 89.1, 4, "96% F 2p"], [16.5, 64.6, 2, "57% F 2p, 26% C 2p"], [17.3, 73.3, 2, "80% F 2p"], [17.3, 84.2, 6, "98% F 2p"], [18.0, 53.9, 2, "41% C 2p, 33% F 2p"], [20.5, 75.0, 6, "70% F 2p"], [20.7, 75.3, 2, "71% F 2p"], [20.9, 60.7, 2, "51% F 2p, 40% C 2p"], [21.9, 64.9, 2, "49% F 2p, 28% C 2p"], [24.1, 61.3, 2, "31% C 2s, 24% F 2p"], [24.2, 79.0, 2, "45% F 2p, 20% F 2s"], [27.3, 48.8, 2, "57% C 2s, 26% C 2p"], [38.3, 105.4, 8, "82% F 2s"], [41.3, 89.2, 4, "67% F 2s, 21% C 2s"], [281.3, 435.3, 4, "99% C 1s", "DFT's"], [287.1, 435.9, 4, "100% C 1s", "DFT's"], [675.1, 1012.8, 12, "100% F 1s", "DFT's"]], "BEB_cross_section_Å²": {"15 eV": 0.265, "20 eV": 1.85, "30 eV": 5.99, "50 eV": 10.8, "70 eV": 12.8, "100 eV": 13.6, "200 eV": 12.4, "500 eV": 8.16, "1000 eV": 5.18}, "its_peak": {"eV": 110, "Å²": 13.7}, "BEB_rate_coefficient_for_Maxwellian_electrons_m³_per_s": {"kT = 2 eV": 5e-17, "kT = 3 eV": 7e-16, "kT = 5 eV": 7.3e-15, "kT = 10 eV": 5.7e-14}, "agreement": "Its first level, at 12.06 eV, is 2% above ωB97M-V's vertical ionisation energy. Its peak is 18% above that on Hartree–Fock's levels, and its rate at kT = 3 eV is 36% above theirs."}, "in_ωB97M-V": {"dipole_moment_D": 2.73, "mean_polarisability_Å³": 8.08}, "atoms_in_ωB97X-D3(BJ)_Å": "C 0.000 0.000 0.000; C 0.815 -1.008 -0.257; C 0.339 -2.255 -0.971; F 0.204 -3.283 -0.118; F -0.855 -2.061 -1.551; F 1.199 -2.635 -1.927; C 2.273 -0.972 0.146; F 2.502 -0.021 1.064; F 3.063 -0.708 -0.907; F 2.673 -2.142 0.664; H 0.351 0.875 0.532; H -1.035 -0.026 -0.317", "run_times": ["ωB97X-D3(BJ) relaxations of a neutral species, with its vibrations, and its single points in four functionals and with spin–orbit coupling, and its ions at that structure, its Hartree–Fock orbitals and its dipole in small fields, in PySCF (12 atoms): 819 s on 8 vCPUs (Intel Xeon).", "ωB97X-D3(BJ) single points of a neutral and its cation, with the neutral's Hartree–Fock orbitals and G0W0 levels, in PySCF (12 atoms): 72 s on 8 vCPUs (AMD EPYC)."]}